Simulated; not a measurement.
{"formula": "Mo2BC", "space_group": "Cmcm", "property": "relaxed structure and ground state", "method": {"name": "r²SCAN+D3", "program": "dft", "in_general": "The crystal is relaxed with density functional theory in a plane-wave PAW code, using r²SCAN+D3, with spin. That is r²SCAN, a meta-GGA functional, with the D3(BJ) correction for dispersion forces. DFT starts from a learned potential's guess (PET-MAD or PET-OMat) where that lies near the starting structure, and from the starting structure too where the guess goes far. A few collinear magnetic orders are tried wherever a moment survives, and the relaxation keeps the starting symmetry unless such an order lowers it. All this is at 0 K, for perfectly ordered crystals, without zero-point energy, spin–orbit coupling or a Hubbard U. D3 adds an attraction between pairs of atoms, whose strength goes by their elements and their numbers of neighbours. It is used with Becke–Johnson damping and without its three-body term. D4 has one, but its pair terms differ too, since they depend on charges and have other fitted numbers. In the binding between layers, chains or molecules, that difference outweighed the triples in about half of 38 crystals that we compared. For some elements the pairs' strength can change abruptly with the number of neighbours, which put steps of up to 75 meV per atom in the energies of their measured crystals as we scaled the cells. Such steps turned up with Cr, Mn, Fe, Co, Ni, Ge, Mo, Tc, Ru, Pd, In, Sn, W, Re, Tl and Pb, though seldom with some of them."}, "notes": ["The dispersion term of r²SCAN+D3 can change abruptly with an atom's number of neighbours. As we scaled measured crystals' cells, this put steps of up to 13 meV per atom in the energies of some with Mo. We didn't check this crystal or its elements' references for such a step. One could make its cell and energy wrong."], "structure": {"cell": {"a": 3.087, "b": 17.345, "c": 3.054}, "sites": [["Mo", "4c", 0, 0.0718, 0.25], ["Mo", "4c", 0, 0.3155, 0.25], ["B", "4c", 0, 0.4715, 0.25], ["C", "4c", 0, 0.1916, 0.25]], "relaxed_in": "r²SCAN+D3", "starting_structure": "a calculated one from the Materials Project", "before_relaxation": {"space_group": "Cmcm", "cell": {"a": 3.115, "b": 17.541, "c": 3.077}, "sites": [["Mo", "4c", 0, 0.0719, 0.25], ["Mo", "4c", 0, 0.3145, 0.25], ["B", "4c", 0, 0.4721, 0.25], ["C", "4c", 0, 0.1912, 0.25]]}}, "values": {"volume_Å3_per_atom": 10.22, "density_g_per_cm3": 8.72, "formation_energy_eV_per_atom": -0.299, "band_gap_eV": 0.0, "magnetic_order": "none"}, "notes_on_the_results": {"notes": ["Relaxed Mo₂BC: space group Cmcm, 8 atoms in the primitive cell, 10.22 Å³ per atom, 8.72 g/cm³", "Neighbours: Mo1 has 1 C at 2.08 Å, 6 B (4 at 2.30 and 2 at 2.33 Å) and 10 Mo (6 at 2.92, 2 at 3.05 and 2 at 3.09 Å). Mo2 has 5 C (1 at 2.15 and 4 at 2.17 Å), 1 B at 2.71 Å and 12 Mo at 2.92 to 3.14 Å [MoC₅B octahedron, uneven bonds, angles 87 to 93°]. B has 2 B at 1.82 Å (114° apart) and 7 Mo (4 at 2.30, 2 at 2.33 and 1 at 2.71 Å). C has 6 Mo (1 at 2.08, 1 at 2.15 and 4 at 2.17 Å).", "Formation energy: −0.299 eV per atom, from bcc Mo (space group Im-3m), α-rhombohedral B (space group R-3m) and graphite (space group P6_3/mmc).", "Magnetism: no moments. No lower state came from starting with parallel or opposed spins.", "Band gap (r²SCAN+D3): none, so it is a metal. The density of states at the Fermi level, averaged over about 0.1 eV, is 0.36 per eV per atom."]}, "run_times": {"this_calculation": ["r²SCAN+D3 single point, 9 runs (8 atoms): from 5 s (384 k-points, light settings) to 20 s (384 k-points, spin-polarised, light settings) on 4 vCPUs (AMD EPYC), summing to 92 s.", "r²SCAN+D3 single point, 4 runs (16 atoms, spin-polarised, light settings): from 6 s (192 k-points) to 30 s (240 k-points) on 16 vCPUs, summing to 48 s.", "r²SCAN+D3 relaxation, 2 runs (8 atoms): 5 s (560 k-points, 6 steps) and 6 s (1,056 k-points, 4 steps) on 16 vCPUs (AMD EPYC).", "r²SCAN+D3 single point with band energies (8 atoms, 640 k-points, bands at 456 k-points): 4 s on 16 vCPUs (AMD EPYC).", "s-dftd3, D3 dispersion energies at several volumes (8 atoms): 1 s on 4 vCPUs (AMD EPYC).", "Together these used 23 vCPU-minutes."]}}